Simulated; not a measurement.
{"formula": "Rb3Ac2NpSe6", "space_group": "C2/m", "property": "band gap", "method": {"name": "HSE06, without phonons or spin–orbit coupling", "program": "dft", "known_error": "We have no test on such magnets, and in our tests on four magnetic dioxides of actinides HSE06 missed the measured gap by 0.3 eV on average."}, "notes": ["The least direct gap is taken within one spin.", "Spin–orbit coupling, which is left out, splits a partly filled f shell, and may change this gap markedly.", "Coordinates of k are in the reciprocal axes of the conventional cell.", "The remaining notes are on the crystal's structure and ground state.", "A partly filled 5f shell has several states in r²SCAN, and a calculation can end in one that is up to 0.1 eV per atom above the lowest, with another gap and another ranking of the magnetic orders.", "The ground state's moments on neptunium are the spins alone, without the orbital moments that spin–orbit coupling brings. The real moments on neptunium, and their order, may be quite different, or they may vanish.", "r²SCAN puts the filled 5f levels of neptunium too high and the empty ones too low, so the real gap may be much wider than r²SCAN's.", "r²SCAN+rVV10 can choose the wrong magnetic order, or give one to a crystal that really has none."], "caution": "The crystal's structure or ground state is in some doubt; see the notes after the results.", "values": {"band_gap_eV": 2.27, "gap_type": "indirect", "valence_top_at": "Γ", "conduction_bottom_at": "zone-boundary point k = (0, 1, 0)", "least_direct_gap_eV": 2.44, "least_direct_gap_at": "zone-boundary point k = (0.5, 0.5, −0.5)", "band_gap_with_spin_orbit_eV": null}, "structure": {"cell": {"a": 7.795, "b": 13.493, "c": 8.321, "beta": 108.16}, "sites": [["Rb", "2a", 0, 0, 0], ["Rb", "4g", 0, 0.3315, 0], ["Ac", "4h", 0, 0.1662, 0.5], ["Np", "2d", 0, 0.5, 0.5], ["Se", "4i", 0.2484, 0, 0.7083], ["Se", "8j", 0.2301, 0.3396, 0.7078]], "relaxed_in": "r²SCAN+rVV10", "starting_structure": "a calculated one from the Alexandria database"}, "ground_state": {"method": "r²SCAN+rVV10", "program": "dft", "energy_above_hull_meV_per_atom": 6, "band_gap_eV": 1.35, "band_gap_with_spin_orbit_eV": 1.09, "magnetic_order": "ferromagnetic", "kind_of_order_is_decided_in_this_method": false}, "notes_on_the_results": {"notes": ["Both edges belong to the majority spin.", "HSE06 with spin–orbit coupling isn't set up here for magnets. The change that the coupling makes in r²SCAN+rVV10 would leave a gap of 2.01 eV, but what it does to this partly filled shell there needn't hold in HSE06.", "The remaining notes are on the crystal's structure and ground state.", "The magnetic order is undecided, since the lowest states are too close to rank with confidence.", "The gap depends on the order: in r²SCAN+rVV10 and on the same k-points, another state, with opposed spins and no net moment, has a gap that is 0.11 eV wider."]}, "run_times": {"this_property": ["HSE06 single point with band energies, 2 runs (12 atoms, 18 k-points, bands at 6 k-points, spin-polarised): 8.5 to 11 min each on 32 vCPUs (Intel Xeon).", "PBEsol+U single point, 2 runs (12 atoms, 8 k-points, spin-polarised): 44 s to 5.0 min each on 4 vCPUs (Intel Xeon).", "PBEsol+U search for the lowest filling of the orbitals (12 atoms, 8 k-points, spin-polarised, light settings): 4.7 min on 4 vCPUs (Intel Xeon).", "Together these used 11 vCPU-hours."]}}